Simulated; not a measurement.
{"fragment": "CHOH", "formula": "CH2O", "covered_by": "CO*, 6 in the cell, or 5.9 a nm²", "face": "Ru(0001)", "about": "Part of a network of reactions for the thermal atomic layer deposition of Ru on itself. The slab was cut from the crystal at rev-vdW-DF2's lattice (a = 2.711, c = 4.276 Å), and is 6.4 Å thick, with its lowest 50% of atoms held. In rev-vdW-DF2's tests of this slab with Cl, CO and an adatom, a finer k-mesh than the energies' moved an energy of adsorption by up to 0.01 eV (0.5%), a wider cell (where the site was the same) by 0.01 eV (0.6%), and more held layers by 0.07 eV (3.3%), where the percentages are of those energies' mean size.", "method": "Plane-wave PAW DFT in our DFT code. rev-vdW-DF2 made the structures and vibrations, from starts that learned potentials proposed, and r²SCAN+rVV10, optB88-vdW and RPBE are single points on those structures. optB88-vdW is close kin to rev-vdW-DF2, so their agreement shows little. RPBE has no dispersion, so it binds large fragments too weakly, to the slab and to each other. A star marks what is adsorbed. Energies are electronic, with no zero-point energy unless they say so. PET-MAD ran with D3 dispersion. The slab is Ru64, with its lowest 32 atoms held, in a cell of 1.02 nm² by 22.5 Å, with a dipole correction. Its k-mesh is 2×2 shifted for structures and 3×3 shifted for energies, which are extrapolated from a Gaussian smearing of 0.2 eV. Each energy had a search for lower electronic states. rev-vdW-DF2's also tested for a magnet, and the other methods have spin only where it found one. In a bond or a structure the slab's atoms are marked (s) and the layer's (l), and z is from the slab's highest atom under the layer alone. Atoms count as bonded within 1.22 times the sum of their covalent radii plus 0.1 Å, and hollows of different stacking aren't told apart. Wavenumbers are with the slab held still, so by the reduced mass the stretch of a bond to one of its atoms is too low, by up to about half where that atom is much the lighter. The layer is held still too, so the stretch of a heavy atom's bond to one of its light atoms can be several times too low. The layer's copies are spectators, and whatever the equation names is added to them. Every structure has that same count, which stay whole on the slab but are arranged anew, and its energy is taken against the layer alone, as its own search arranged it, which needn't be the lowest way. What is added can squeeze the spectators into the rest of a small cell, which can cost more than on a wide face at this coverage. Only a metal atom that is added, bare or in a complex, may bond to spectators, and not if one of its ligands is their like. Any other bond to one counts as another species, and so as another step. Whether such a layer would form, or last at a process's temperature, isn't tested here.", "the_layer_alone_in_rev-vdW-DF2": {"copies_by_their_bonds": {"C to 1 Ru": 6}}, "known_errors": ["Against 9 binding energies of H, O and small molecules on Ru, Rh and Ir, derived from measurements, the mean absolute error was 0.33 eV (29% of the mean size) in rev-vdW-DF2, 0.49 (43%) in r²SCAN+rVV10, 0.33 (29%) in optB88-vdW and 0.29 (25%) in RPBE. In rev-vdW-DF2, all of them were too strong. RPBE's error is mostly that of NH₃ and two alkanes, which it binds too weakly or not at all. In rev-vdW-DF2, 7 differences between them of over 0.2 eV (0.61 on average) were 25% off, and 100% had the right sign. So rev-vdW-DF2 missed our pass mark (0.2 eV and 25%, with differences under 50% off and 85% right in sign). Trends between faces are barely tested. No measured case had a halogen, a precursor or a large ligand, or was on Mo or a compound.", "That check is of clean faces. Among spectators only two values were checked, water's binding among O on Ru and CO's barrier to burning among O on Rh (with 0.44 of a layer, against the measured 0.5), and the mean absolute error was 0.18 eV (20% of the mean size) in rev-vdW-DF2, 0.33 (37%) in r²SCAN+rVV10, 0.18 (21%) in optB88-vdW and 0.27 (30%) in RPBE. These are too few for a pass.", "A lower arrangement may exist. A fragment that is no step's reactant has seldom had such a start.", "Of 161 random states and tops on covered faces, a search twice as long from another seed found one lower by over 0.1 eV for 29 (18%), by 1.12 eV at most, and only a higher one for 25. It found one for 1 of the 2 that had none.", "In 14 random cases with no spin in the narrower cells, VASP's r²SCAN+rVV10 gave the saddles' heights over their two ends within 0.008 eV of this program's on average (1.0% of their mean size), and 0.04 eV at worst."], "search": "The learned potential PET-MAD relaxed 72 starts, and then 32 changes to the lowest. Another learned potential relaxed the lowest again. DFT relaxed 5 of the proposed structures.", "reaction": "CH4(g) + H2O(g) → CHOH* + 2 H2(g)", "its_energy_eV": {"covered": {"rev-vdW-DF2": 0.93, "r²SCAN+rVV10": 1.04, "optB88-vdW": 1.06, "RPBE": 2.21, "range": "1.28 eV, 98% of their mean size (0.13 eV without RPBE)", "signs": "agree"}}, "in_rev-vdW-DF2": {"bonded": "C to 2 Ru; O to 1 Ru", "bonds_to_the_slab_Å": {"C1–Ru(s)": [2.04, 2.11], "O3–Ru(s)": [2.23]}, "own_bonds_Å": {"C1–H2": 1.1, "C1–O3": 1.44, "O3–H4": 0.99}, "bader_charge_e": -0.27, "bader_charges_e": {"C1": 0.1, "H2": 0.07, "O3": -1.03, "H4": 0.59}, "work_function_eV": {"the_layer_alone": 6.17, "with_it": 6.04}, "wavenumbers_cm-1": "191 238 325 385 528 669 688 870 1133 1246 2938 3389", "to_the_nearest_spectators_Å": ["H4–O(l) 2.09", "O3–C(l) 2.93", "C1–C(l) 3.76"], "structure_Å": "C1 0.00 0.00 1.55; H2 0.57 0.36 2.42; O3 -1.20 -0.66 2.00; H4 -1.74 -0.01 2.53; Ru(s) 0.89 -0.92 -0.04; Ru(s) -0.44 1.37 0.01; Ru(s) -1.84 -0.97 -0.11; O(l) -2.09 2.05 2.50; C(l) -0.67 -3.54 1.84; C(l) 1.03 3.60 1.85"}, "notes": ["So that value says nothing of the layer's effect, and isn't given."], "doubts": ["Some of these results are doubtful; see the notes after them."], "notes_on_the_results": {"doubts": ["In rev-vdW-DF2 1 of 5 starts of CHOH* didn't stay as they were. The lowest of those became COH* + H*, 0.71 eV below the given state, which may be short-lived."]}, "run_times": ["a search for a fragment's layers with the learned potential PET-MAD (104 atoms): 2,716 s on 16 vCPUs (AMD EPYC).", "anneals by molecular dynamics, and relaxations with a learned potential, and not DFT (76 atoms): 101 s on one shared H100.", "relaxations with a learned potential, and not DFT, 2 runs (76 to 80 atoms): 2 to 3 s each on one shared H100.", "rev-vdW-DF2 relaxation of a slab in our DFT code, 9 runs (76 to 80 atoms): 64 to 319 s each on 16 vCPUs (AMD EPYC, Intel Xeon).", "rev-vdW-DF2 single point on a slab in our DFT code, with a search for lower electronic states, 3 runs (76 to 80 atoms): 46 to 336 s each on 16 vCPUs (AMD EPYC).", "a search for a fragment's poses with the learned potential PET-MAD (68 atoms): 105 s on 16 vCPUs (AMD EPYC).", "a search for a fragment's poses among spectators with the learned potential PET-MAD (80 atoms): 516 s on 16 vCPUs (Intel Xeon).", "r²SCAN+rVV10 single point on a slab in our DFT code, with a search for lower electronic states, 2 runs (76 to 80 atoms): 111 to 203 s each on 16 vCPUs (AMD EPYC).", "optB88-vdW single point on a slab in our DFT code, with a search for lower electronic states, 2 runs (76 to 80 atoms): 48 to 63 s each on 16 vCPUs (AMD EPYC).", "RPBE single point on a slab in our DFT code, with a search for lower electronic states, 2 runs (76 to 80 atoms): 41 to 76 s each on 16 vCPUs (AMD EPYC, Intel Xeon).", "rev-vdW-DF2 force constants of an adsorbate by finite differences in our DFT code (80 atoms): 722 s on 16 vCPUs (AMD EPYC)."]}